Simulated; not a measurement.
{"formula": "BaSr2Fe2N4", "space_group": "Immm", "property": "Bader charges", "method": {"name": "r²SCAN, with Bader's analysis of the density", "program": "our DFT code", "known_error": "In our tests on over 100 crystals, our DFT code's and VASP's mean charges of an element differed by 0.01 e in the median, and by about 0.3 e at most, in perchlorates, where our DFT code's match a calculation with all the electrons."}, "notes": ["Sites are numbered by element in the order of the structure's list, and are given only where an element's atoms differ by 0.05 e or more.", "A Bader charge is not an oxidation state: in a salt it's usually smaller, and in an alloy it also counts how the atoms share the space.", "Our own script averages the atoms' charges, and gives any maximum of the density on a bond between two like atoms of a non-metal or metalloid to those atoms.", "The remaining notes are on the crystal's structure and ground state.", "r²SCAN can choose the wrong magnetic order, or give one to a crystal that really has none."], "caution": "The crystal's structure or ground state is in some doubt; see the notes after the results.", "structure": {"cell": {"a": 5.189, "b": 5.687, "c": 11.424}, "sites": [["Ba", "2a", 0, 0, 0], ["Sr", "4j", 0.5, 0, 0.2174], ["Fe", "4i", 0, 0, 0.3971], ["N", "4h", 0, 0.238, 0.5], ["N", "4i", 0, 0, 0.2454]], "relaxed_in": "r²SCAN", "starting_structure": "a calculated one, made by putting other elements into a structure from the Materials Project or the Crystallography Open Database and relaxing it with the learned potential PET-OMat"}, "values": {"mean_charges_e": {"Ba": 1.47, "Sr": 1.49, "Fe": 0.79, "N": -1.51}, "charges_of_unlike_sites_e": {"N1": -1.39, "N2": -1.63}, "mean_basin_volumes_Å3": {"Ba": 27.2, "Sr": 18.5, "Fe": 17.2, "N": 17.5}}, "ground_state": {"method": "r²SCAN", "program": "our DFT code", "energy_above_hull_meV_per_atom": 31, "magnetic_order": "antiferromagnetic"}, "notes_on_the_results": {"notes": ["The remaining notes are on the crystal's structure and ground state.", "Without a U, the gap in r²SCAN of a compound with moments on an open d shell can be several times too narrow."]}, "run_times": {"this_property": ["Our DFT code, r²SCAN single point with Bader charges (18 atoms, 128 k-points, spin-polarised): 25 s on 16 vCPUs (AMD EPYC)."]}}